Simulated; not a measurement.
{"formula": "WSe2", "space_group": "P-6m2", "property": "phonon spectrum", "method": {"name": "harmonic phonons by finite displacements in r²SCAN+rVV10", "program": "Our DFT code for the forces and phonopy 4.13 for the interpolation, with our own scripts for the force constants and sums", "known_error": "In our tests of r²SCAN, 11 of 136 crystals with a measured structure had an imaginary mode, and in 7 crystals whose lowest mode was at 20i to 73i cm⁻¹, VASP's lay within 9 cm⁻¹ of it."}, "notes": ["The force constants are from frozen waves at 8 distinct wavevectors, on a superlattice that is at least 13 Å across.", "The LO–TO splitting is from Born charges and ε∞ found by perturbation theory in our DFT code with r²SCAN.", "The zone's boundary is listed only where a wave doubles the cell.", "The dispersion's lines are in the reciprocal axes of the conventional cell, and run from Γ up to the wave that doubles the primitive cell. A point with * is interpolated, which is least sure for the lowest branches, and can make a real mode imaginary. At ζ = 0 the longitudinal modes have their shift for that direction.", "A negative frequency is an imaginary one.", "The values leave out spin–orbit coupling.", "The remaining notes are on the crystal's structure and ground state.", "The gap in r²SCAN+rVV10 is typically 20 to 30% too narrow, by our tests.", "With spin–orbit coupling a gap in r²SCAN+rVV10 is usually too narrow, so it needn't be nearer the real one than the gap without."], "caution": "Some of these results are doubtful; see the notes after them.", "values": {"has_imaginary_modes": true, "most_imaginary_frequency_cm-1": -14, "most_imaginary_at": "A", "highest_frequency_cm-1": 310, "optical_frequencies_at_gamma_cm-1": [174, 174, 248, 248, 253, 309], "frequencies_at_zone_boundary_cm-1": {"A": [-14, -14, 31, 175, 175, 248, 248, 251, 310], "L": [98, 125, 129, 194, 216, 230, 242, 259, 264], "M": [99, 122, 132, 193, 211, 231, 242, 259, 267]}, "dispersion_cm-1": {"(ζ, 0, 0)": {"ζ = 0": [0, 0, 0, 174, 174, 248, 250, 253, 309], "ζ = 1/24*": [-1, 15, 23, 174, 175, 247, 248, 256, 308], "ζ = 1/8*": [18, 42, 66, 177, 186, 237, 248, 262, 301], "ζ = 1/4": [60, 76, 114, 185, 208, 225, 246, 267, 281], "ζ = 3/8*": [94, 102, 131, 191, 216, 226, 243, 263, 268], "ζ = 1/2": [99, 122, 132, 193, 211, 231, 242, 259, 267]}, "(ζ, ζ, 0)": {"ζ = 0": [0, 0, 0, 174, 174, 248, 250, 253, 309], "ζ = 1/6*": [72, 93, 116, 190, 211, 222, 248, 266, 273], "ζ = 1/4": [112, 112, 129, 204, 213, 220, 250, 255, 262], "ζ = 1/3*": [104, 125, 144, 202, 216, 218, 250, 254, 260], "ζ = 1/2": [99, 122, 132, 193, 211, 231, 242, 259, 267]}, "(0, 0, ζ)": {"ζ = 0": [0, 0, 0, 174, 174, 248, 248, 253, 309], "ζ = 1/8*": [-5, -5, 12, 174, 174, 248, 248, 253, 310], "ζ = 1/4*": [-10, -10, 22, 174, 174, 248, 248, 252, 310], "ζ = 3/8*": [-13, -13, 28, 175, 175, 248, 248, 251, 310], "ζ = 1/2": [-14, -14, 31, 175, 175, 248, 248, 251, 310]}}, "density_of_states": {"bin_width_cm-1": 20, "percent_of_modes": [0, 2, 2, 3, 6, 10, 9, 0, 1, 8, 14, 9, 17, 14, 2, 1], "percent_imaginary": "<0.1"}, "mean_frequency_cm-1": null, "zero_point_energy_meV_per_atom": null, "vibrational_entropy_J_per_K_mol_atoms": null, "isochoric_heat_capacity_J_per_K_mol_atoms": null}, "measured": ["Measured on WSe2 (P63/mmc): highest zone-centre phonon 310 cm⁻¹ (resonant Raman scattering)."], "structure": {"cell": {"a": 3.297, "c": 7.185}, "sites": [["W", "1a", 0, 0, 0], ["Se", "2h", "1/3", "2/3", 0.2319]], "relaxed_in": "r²SCAN+rVV10", "starting_structure": "a calculated one from the Alexandria database"}, "ground_state": {"method": "r²SCAN+rVV10", "program": "our DFT code", "energy_above_hull_meV_per_atom": 27, "magnetic_order": "none"}, "notes_on_the_results": {"notes": ["There are imaginary modes at 1 of the 8 wavevectors that were calculated. The lowest calculated mode is 14i cm⁻¹ at A. It has 54% of its kinetic energy on W and 46% on Se, and moves the atoms mostly perpendicular to c. So the crystal would probably distort at 0 K, unless zero-point motion prevents it. Heat can make such a structure stable, which harmonic phonons can't show.", "The optical frequencies at Γ are without the shift of the longitudinal modes, which takes none above the highest.", "The sums over the modes don't count as values, since they need every mode to be real. With every imaginary mode taken as a real one of the same size, the sums over the zone give a mean frequency of 189 cm⁻¹, a zero-point energy of 35.2 meV per atom, and at 298 K an entropy of 30.7 and a heat capacity of 23.1 J/(K·mol of atoms). The lowest gap in the spectrum runs from 144 to 174 cm⁻¹.", "The remaining notes are on the crystal's structure and ground state.", "The crystal lies 27 meV per atom above another structure of this formula, a measured one (COD 9012193) in space group P6_3/mmc."]}, "run_times": {"this_property": ["Our DFT code, r²SCAN+rVV10 single point, 5 runs (3 atoms, 864 k-points): 12 to 34 s each on 4 vCPUs (AMD EPYC), summing to 2.3 min.", "Our DFT code, r²SCAN+rVV10 single point, 20 runs: from 11 s (6 atoms, 432 k-points) to 41 s (12 atoms, 216 k-points) on 16 vCPUs (AMD EPYC), summing to 7.6 min.", "Our DFT code, r²SCAN DFPT permittivity and Born charges with their ground state (3 atoms, 256 k-points, 605-point k-mesh for the density and further k-points of its own for the field's response): 34 s on 4 vCPUs (AMD EPYC).", "phonopy, phonon spectrum and thermal properties from given force constants (3 atoms): 2 s on 4 vCPUs (AMD EPYC).", "phonopy, phonon density of states from given force constants (3 atoms): 2 s on 4 vCPUs (AMD EPYC).", "phonopy, phonon dispersion from given force constants (3 atoms): 1 s on 4 vCPUs (AMD EPYC).", "Together these used 2.2 vCPU-hours."]}}